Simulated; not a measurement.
{"formula": "Zr2FeRh", "space_group": "Fm-3m", "property": "magnetocrystalline anisotropy and orbital moments", "method": {"name": "r²SCAN with spin–orbit coupling, by second variation with a local stand-in for r²SCAN's exchange–correlation kernel in the spins' response", "program": "dft", "known_error": "We haven't tested its orbital moments against measurements."}, "notes": ["Orbital moments are means over a site's atoms, within atomic spheres, in second variation, and positive where parallel to the atom's spin.", "The finest k-mesh has 512 points, with 50 empty bands and a smearing of 0.1 eV.", "The remaining notes are on the crystal's structure and ground state.", "r²SCAN puts the magnetic metals Cr, Fe and Co too low in energy beside many of their compounds, so one that has been made can seem unstable, most of all where that element is among its competing phases.", "r²SCAN can give a metal moments that are too large, or that the real one lacks, and can choose the wrong order."], "structure": {"cell": {"a": 6.501}, "sites": [["Zr", "8c", 0.25, 0.25, 0.25], ["Fe", "4a", 0, 0, 0], ["Rh", "4b", 0.5, 0.5, 0.5]], "relaxed_in": "r²SCAN", "starting_structure": "a calculated one from the Alexandria database"}, "values": {"anisotropy_constant_MJ_per_m3": null, "spin_magnetisation_T": 0.18, "orbital_moments_μB": {"spins along a": {"Zr": -0.011, "Fe": 0.022, "Rh": 0.022}}}, "ground_state": {"method": "r²SCAN", "program": "dft", "energy_above_hull_meV_per_atom": 74, "magnetic_order": "ferromagnetic"}, "notes_on_the_results": {"notes": ["Spin–orbit coupling is added to the collinear state by second variation. In r²SCAN the spin moments within atomic spheres are Zr −0.29, Fe 1.90, Rh 0.29 μB.", "The crystal and its order are cubic, so to second order in the coupling no direction is favoured. The fourth-order constant that is left isn't calculated. In a metal it is usually some hundredths of a MJ/m³, but can be much more where an atom has a large orbital moment."]}, "run_times": {"this_property": ["r²SCAN single point with force-theorem magnetic anisotropy (4 atoms, 8×8×8 k-mesh, spin-polarised): 9 s on 4 vCPUs (AMD EPYC)."]}}